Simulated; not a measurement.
{"formula": "C26H18Br2Cl2CuN4O6S2", "space_group": "P-1", "property": "Bader charges", "method": {"name": "r²SCAN+rVV10, with Bader's analysis of the density", "program": "our DFT code", "known_error": "In our tests on over 100 crystals, our DFT code's and VASP's mean charges of an element differed by 0.01 e in the median, and by about 0.3 e at most, in perchlorates, where our DFT code's match a calculation with all the electrons."}, "notes": ["Sites are numbered by element in the order of the structure's list, and are given only where an element's atoms differ by 0.05 e or more.", "A Bader charge is not an oxidation state: in a salt it's usually smaller, and in an alloy it also counts how the atoms share the space.", "Our own script averages the atoms' charges, and gives any maximum of the density on a bond between two like atoms of a non-metal or metalloid to those atoms.", "The remaining notes are on the crystal's structure and ground state.", "Without a U, the gap in r²SCAN+rVV10 of a compound with moments on an open d shell can be several times too narrow.", "r²SCAN+rVV10 can choose the wrong magnetic order, or give one to a crystal that really has none."], "caution": "The crystal's structure or ground state is in some doubt; see the notes after the results.", "values": {"mean_charges_e": {"N": -0.86, "H": 0.14, "Cu": 1.14, "C": 0.09, "O": -1.32, "S": 3.0, "Br": -0.06, "Cl": -0.25}, "charges_of_unlike_sites_e": {"N1": -0.89, "N2": -0.83, "H1": 0.07, "H2": 0.09, "H3": 0.07, "H4": 0.1, "H5": 0.48, "H6": 0.1, "H7": 0.12, "H8": 0.1, "H9": 0.11, "C1": -0.04, "C2": -0.01, "C3": -0.03, "C4": 0.0, "C5": 0.8, "C6": -0.1, "C7": -0.03, "C8": -0.22, "C9": 0.02, "C10": 0.05, "C11": 0.63, "C12": 0.08, "C13": 0.03, "O1": -1.21, "O2": -1.37, "O3": -1.38}, "mean_basin_volumes_Å3": {"N": 12.1, "H": 5.7, "Cu": 11.0, "C": 10.2, "O": 17.2, "S": 6.1, "Br": 35.1, "Cl": 30.2}}, "structure": {"cell": {"a": 7.886, "b": 8.114, "c": 11.703, "alpha": 95.5, "beta": 90.03, "gamma": 113.87}, "sites": [["N", "2i", 0.2381, 0.2049, 0.9897], ["N", "2i", 0.2884, 0.2695, 0.8812], ["H", "2i", 0.0754, 0.4052, 0.3567], ["H", "2i", 0.087, 0.5565, 0.1822], ["H", "2i", 0.1388, 0.6074, 0.9833], ["H", "2i", 0.1495, 0.912, 0.6338], ["H", "2i", 0.1656, 0.2335, 0.8346], ["H", "2i", 0.362, 0.919, 0.974], ["H", "2i", 0.3678, 0.1015, 0.495], ["H", "2i", 0.3927, 0.5406, 0.762], ["H", "2i", 0.4926, 0.3935, 0.0525], ["Cu", "1a", 0, 0, 0], ["C", "2i", 0.0142, 0.5813, 0.8142], ["C", "2i", 0.0199, 0.6668, 0.7157], ["C", "2i", 0.1384, 0.6723, 0.9066], ["C", "2i", 0.1463, 0.8439, 0.7095], ["C", "2i", 0.2109, 0.0645, 0.2155], ["C", "2i", 0.2233, 0.0247, 0.3299], ["C", "2i", 0.266, 0.8496, 0.9019], ["C", "2i", 0.2683, 0.9337, 0.8032], ["C", "2i", 0.3554, 0.2264, 0.1842], ["C", "2i", 0.3643, 0.134, 0.4077], ["C", "2i", 0.3659, 0.2806, 0.0713], ["C", "2i", 0.4969, 0.7085, 0.6267], ["C", "2i", 0.4996, 0.3376, 0.264], ["O", "2i", 0.0749, 0.9574, 0.1461], ["O", "2i", 0.4178, 0.223, 0.6928], ["O", "2i", 0.4236, 0.7915, 0.1258], ["S", "2i", 0.4101, 0.1656, 0.8054], ["Br", "2i", 0.0316, 0.8144, 0.3769], ["Cl", "2i", 0.3194, 0.5722, 0.5287]], "relaxed_in": "r²SCAN+rVV10", "starting_structure": "a measured one from the Crystallography Open Database"}, "ground_state": {"method": "r²SCAN+rVV10", "program": "our DFT code", "energy_above_hull_meV_per_atom": 362, "magnetic_order": "ferromagnetic", "kind_of_order_is_decided_in_this_method": false}, "notes_on_the_results": {"notes": ["The remaining notes are on the crystal's structure and ground state.", "The magnetic order is undecided, since the lowest states are too close to rank with confidence. The spins lie 7.9 Å or more apart and hardly couple, so they would be paramagnetic at all but the lowest temperatures.", "The gap depends on the order: in r²SCAN+rVV10 and on the same k-points, another state, with opposed spins and no net moment, has a gap that is 0.08 eV wider."]}, "run_times": {"this_property": ["Our DFT code, r²SCAN+rVV10 single point with Bader charges (61 atoms, 80 k-points, spin-polarised): 2.4 min on 16 vCPUs (AMD EPYC)."]}}